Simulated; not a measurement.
{"formula": "Ba4Ge3S9Cl2", "space_group": "P6_3", "property": "surface energy and band edges", "of": {"face": "(1 0 -1 2)", "terminations": ["S, with S at 1.17 Å, Ba (out of BaGe) at 1.31 Å, S (out of BaS) at 1.74 Å, Ge (out of GeCl) at 1.86 Å, S (out of GeS) at 2.40 Å, S (out of BaS) at 2.52 Å, Ba at 2.76 Å, Ge (out of GeS) at 2.96 Å, BaSCl (out of BaSCl2) at 3.28 Å, S at 3.56 Å, S at 3.88 Å, Ge at 4.02 Å, Ba (out of BaS) at 4.17 Å and Ba at 4.40 Å beneath it as cut", "S (out of BaS), with Cl (out of BaSCl2) at 0.95 Å, S (out of GeS) at 1.23 Å, Ba (out of BaS) at 1.67 Å, Ge (out of GeS) at 1.83 Å, S at 2.14 Å, S at 2.27 Å, Cl (out of GeCl) at 2.37 Å, Ba (out of BaS) at 2.55 Å, Ge (out of BaGe) at 2.93 Å, 2 S at 3.36 Å, S at 3.48 Å, GeSCl at 4.02 Å and S at 4.49 Å beneath it as cut"]}, "method": {"name": "r²SCAN+rVV10 on a slab", "program": "dft"}, "notes": ["The cut isn't flat, but goes round some atoms.", "The slab's two sides differ, so its energy and stress are their means, and any pair of numbers is in the order of the terminations.", "The slab is bare and stoichiometric. A learned potential (PET-OMat) chose its cut.", "The remaining notes are on the crystal's structure and ground state.", "The gap in r²SCAN+rVV10 is typically 20 to 30% too narrow, by our tests."], "caution": "Some of these results are doubtful; see the notes after them.", "values": {"mean_surface_energy_J_per_m2": null, "ionisation_energy_eV": null, "electron_affinity_eV": null}, "structure": {"cell": {"a": 9.787, "c": 12.058}, "sites": [["Ba", "2b", "1/3", "2/3", 0], ["Ba", "6c", 0.076, 0.3294, 0.6836], ["Ge", "6c", 0.1154, 0.4459, 0.3524], ["S", "6c", 0.0707, 0.7535, 0.9393], ["S", "6c", 0.0863, 0.4241, 0.1738], ["S", "6c", 0.1147, 0.6635, 0.4164], ["Cl", "2a", 0, 0, 0.2196], ["Cl", "2b", "1/3", "2/3", 0.7411]], "relaxed_in": "r²SCAN+rVV10", "starting_structure": "a measured one from the Crystallography Open Database", "slab": {"atoms": 180, "thickness_A": 24.6, "surface_cell": {"a": 9.79, "b": 20.8, "gamma": 90.0}}}, "ground_state": {"method": "r²SCAN+rVV10", "program": "dft", "energy_above_hull_meV_per_atom": 0, "magnetic_order": "none"}, "notes_on_the_results": {"notes": ["Those differ slightly, which adds to the error of any difference between the runs, and can by itself fail a check.", "As cut, the slab has an electric field inside, from a polar cut or from charge that passes between its sides, and it wasn't relaxed. Another termination of this face needn't have one. Such a field tilts a slab's levels, and makes its energy depend on its thickness. So its figures are unreliable, and none is given as a value.", "The cut breaks 9.8 Ba–S (3.17 to 3.54 Å) and 2.0 Ba–Cl (2.96 to 3.12 Å) bonds per nm², besides 2.0 Ba–S (3.91 Å) contacts, for the two new faces together."], "on_the_method": {"known_error": "None applies, since it gives no value."}}, "run_times": {"this_property": ["The learned potential PET-OMat, first guess at the structure, which DFT may not use (36 atoms): 10 s on 4 vCPUs (Intel Xeon).", "The learned potential PET-OMat, screening and relaxations of candidate slabs, 6 runs: from 2.0 min (at most 128 atoms, 1 face) to 7.1 min (at most 128 atoms, 9 faces) on 16 vCPUs (AMD EPYC), summing to 23 min.", "r²SCAN+rVV10 relaxation in a fixed cell, 2 runs (4 k-points, cell with vacuum): 69 s (72 atoms, 6 steps) and 98 s (108 atoms, 7 steps) on 16 vCPUs (AMD EPYC).", "r²SCAN+rVV10 single point, 17 runs: from 15 s (36 atoms, 18 k-points) to 7.7 min (108 atoms, 24 k-points, cell with vacuum) on 16 vCPUs (AMD EPYC), summing to 38 min.", "r²SCAN+rVV10 single point (36 atoms, 15 k-points): 37 s on 4 vCPUs (AMD EPYC).", "r²SCAN+rVV10 single point, 3 runs (180 atoms, 18 k-points, cell with vacuum): 9.6 to 26 min each on 32 vCPUs, summing to 52 min.", "r²SCAN+rVV10 single point with band energies, 2 runs: 10 s (36 atoms, 18 k-points, bands at 1 k-point) and 3.8 min (108 atoms, 6 k-points, bands at 12 k-points, cell with vacuum) on 16 vCPUs (AMD EPYC).", "r²SCAN+rVV10 single point with band energies (36 atoms, 2×2×2 k-mesh, bands at 1 k-point): 16 s on 4 vCPUs (AMD EPYC).", "HSE06 single point with band energies (36 atoms, 2×2×2 k-mesh, bands at 1 k-point): 32 s on 32 vCPUs (AMD EPYC).", "HSE06 single point (72 atoms, 2 k-points, cell with vacuum): 1.8 min on 16 vCPUs (AMD EPYC).", "r²SCAN+rVV10 single point, 2 runs (72 atoms, cell with vacuum): 3.1 min (9 k-points) and 6.8 min (36 k-points) on 16 vCPUs (AMD EPYC).", "Together these used 49 vCPU-hours.", "These runs were for 7 cuts of its faces together."]}}